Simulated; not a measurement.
{"formula": "Lu5Pb3", "space_group": "P6_3/mcm", "property": "Bader charges", "method": {"name": "r²SCAN, with Bader's analysis of the density", "program": "our DFT code", "known_error": "In our tests on over 100 crystals, our DFT code's and VASP's mean charges of an element differed by 0.01 e in the median, and by about 0.3 e at most, in perchlorates, where our DFT code's match a calculation with all the electrons."}, "notes": ["Sites are numbered by element in the order of the structure's list, and are given only where an element's atoms differ by 0.05 e or more.", "A Bader charge is not an oxidation state: in a salt it's usually smaller, and in an alloy it also counts how the atoms share the space.", "Our own script averages the atoms' charges, and gives any maximum of the density on a bond between two like atoms of a non-metal or metalloid to those atoms.", "Electrons between the atoms, as in an electride, count as an atom's unless the density has a maximum there.", "The values leave out spin–orbit coupling."], "structure": {"cell": {"a": 8.805, "c": 6.44}, "sites": [["Lu", "4d", "1/3", "2/3", 0], ["Lu", "6g", 0.2359, 0, 0.25], ["Pb", "6g", 0.606, 0, 0.25]], "relaxed_in": "r²SCAN", "starting_structure": "a calculated one from the Materials Project"}, "values": {"mean_charges_e": {"Lu": 1.27, "Pb": -2.11}, "charges_of_unlike_sites_e": {"Lu1": 1.36, "Lu2": 1.2}, "mean_basin_volumes_Å3": {"Lu": 19.7, "Pb": 39.2}}, "ground_state": {"method": "r²SCAN", "program": "our DFT code", "energy_above_hull_meV_per_atom": 0, "magnetic_order": "none"}, "run_times": {"this_property": ["Our DFT code, r²SCAN single point with Bader charges (16 atoms, 288 k-points): 74 s on 4 vCPUs (AMD EPYC)."]}}